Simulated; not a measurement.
{"property": "formation energy and charge levels of a defect in a 2D semiconductor or insulator", "host": "monolayer WTe₂ (2H)", "formula": "WTe2", "defect": "an interstitial of O inside the layer", "symbol": "O_i", "series": ["Interstitials in monolayer WTe₂, with what is put in changing", "Monolayers with O as an interstitial, with the host changing"], "method": "Plane-wave PAW DFT in our DFT code, on a free-standing monolayer that repeats only in its plane, with no symmetry and no vibrations. r²SCAN+rVV10 made 99 rough relaxations in a cell of 36 sites at one k-point, from different sites, remade bonds, random moves and net spins, and from the lowest neutral shapes among 120 relaxations in a learned potential. The search had no starts from the learned potential PET-MAD. In 3,051 other cases its starts gave a neutral form over 0.1 eV (4% of a typical gap) below the other first starts' in 1.0%, and such a form of another defect in 2.4%. That test covered only neutral states. r²SCAN+rVV10 relaxed the lowest few at each charge in the main cell of 108 sites at Γ, and HSE06, which has no dispersion here, relaxed the lowest few of those, and each charge's shape at the next. r²SCAN+rVV10 also tried HSE06's lowest. rev-vdW-DF2 relaxed only r²SCAN+rVV10's lowest, or failing that HSE06's. Each of these three functionals has its own lattice, which is held. Forces were brought under 0.025 eV/Å. The charges from −2 to +2 were tried. The screened hybrid is a single point on HSE06's structure. It is r²SCAN with a share of exact exchange that follows the sheet's calculated screening, from 5% at short range to 100% at long range. Spin–orbit coupling is only in the values that name it, which are single points with any moment along the normal. Each listed charge's lowest state in the main cell was tested by our DFT code's search for lower electronic states. A charged cell is corrected to a lone defect by our own form of the dielectric-slab correction (after Komsa and others, Phys. Rev. X 4, 031044), with r²SCAN+rVV10's static polarisabilities and the far atoms' potentials.", "lab_check_and_known_error": "This kind missed its lab check for levels, sites and ionisation energies, and passed it for the type of doping. The levels were measured by tunnelling in Mo and W dichalcogenides on substrates, while these sheets are free, and are themselves uncertain by 0.1 to 0.35 eV. With spin–orbit shifts added, HSE06's one-electron levels missed 21 measured depths by 0.30 eV on average (14% of the gap, against a mark of 10%), mostly by being shallower, and ordered 87% of clearly different pairs rightly. Its charge transition levels missed 12 by 0.29 eV (15%), the screened hybrid's by 0.27 (14%), and both ordered only 55% rightly. HSE06 had the measured type of doping in 24 of 26 cases, and the site, shape or spin in 10 of 14, some of them measured on thicker crystals, and two hosts' ionisation energies missed by 3% on average. Before doubtful measurements were set aside those were 25 of 29, 10 of 15 and, for three hosts, 6%. No formation energy was checked against a measurement. In r²SCAN+rVV10, and mostly in Mo and W dichalcogenides, a cell about twice as large moved formation energies and levels by 0.02 eV on average (under 1% of the mean energy or gap), though a shallow carrier's can move by 0.2. In that functional VASP repeated 49 formation energies to 0.02 eV on average (0.7% of their mean size), and 99 levels to under 0.01 eV (0.3% of the gap). In 59 cases from across this kind, a search with three times the starts found an HSE06 state that was over 0.1 eV lower (4% of a typical gap) at 10 of 195 charges, by up to 0.85 eV, though at none in a Mo or W dichalcogenide.", "definitions": "A defect counts as named while its guests stay near their sites and no other atom leaves its own by most of a bond. Other defects of the same atoms, such as swaps, weren't searched in full. Charge transition levels are thermodynamic, between the lowest shapes and spins found at each charge, and include the weakly screened energy of charging a sheet in vacuum. Of the band gaps, only the screened hybrid's and G₀W₀'s have that energy too, so a level just beyond another method's edge (a negative depth) can be inside a free sheet's gap. The screened hybrid's depths can be a few tenths of an eV too large, as its gap is mostly wider than G₀W₀'s and lacks spin–orbit coupling. A substrate or a dielectric would narrow the gap, and make donors and acceptors shallower. A carrier spreads over the cell if its mean weight on the outer half of the atoms is over 60% of that on all. A charge that is only such a carrier isn't counted, and a method that doesn't hold a charge has no value for its levels. A defect that is positive at mid-gap acts as a donor, and one that is negative as an acceptor, while a neutral one may still be a deep trap. There two charges are given where a level lies within 0.1 eV, and a neutral defect's spread carrier counts as given up. The screening length is 2π times the in-plane polarisability. One-electron levels are Kohn–Sham eigenvalues above that method's valence band, aligned by the far atoms with no charge correction. They're among the ten bands on either side of the last filled one, less those that spread over the cell. Without spin or spin–orbit coupling each holds two electrons. HSE06's solid reservoirs have r²SCAN+rVV10's cells, which are scaled to its own minimum unless they hold layers, chains or molecules. In a limit that is rich in one of the host's elements, the monolayer sets the other's, and no further compound is considered. A method in which the monolayer is unstable against its elements has no such limits. Heights count from the bent sheet, and nearest atoms are in Å from the defect's middle, with z along the normal. Moments are Hirshfeld's. A small v is a vacancy.", "notes": ["This semiconducting 2H form of WTe₂ is metastable. In r²SCAN+rVV10 the 1T′ monolayer is 0.12 eV lower for each formula unit.", "In HSE06 the level to the charge +2 lies well inside the valence band, and isn't listed.", "At the charge +1, r²SCAN+rVV10's state has another shape than HSE06's, and lies over 1 eV above one whose hole is spread, so that method's values and those of the runs that start from it are left out.", "In HSE06 the level to the charge -2 lies well inside the conduction band, and isn't listed."], "host_values": {"lattice_constants_Å": {"HSE06": [3.52], "r²SCAN+rVV10": [3.538], "rev-vdW-DF2": [3.541]}, "bonds_in_HSE06_Å": {"W–Te": [2.71]}, "band_gap_eV": {"HSE06": 1.53, "screened hybrid": 1.9, "r²SCAN+rVV10": 1.18, "rev-vdW-DF2": 1.1, "r²SCAN+rVV10 with spin–orbit coupling": 0.86, "G₀W₀ from r²SCAN, on HSE06's structure": 1.71}, "valence_band_from_the_vacuum_eV": {"HSE06": -5.0, "screened hybrid": -5.2, "r²SCAN+rVV10": -4.88, "rev-vdW-DF2": -4.9, "r²SCAN+rVV10 with spin–orbit coupling": -4.59}, "static_screening_length_in_r²SCAN+rVV10_Å": 61.4, "carriers_trapped_by_the_perfect_sheet": {"about": "In the same cells and methods, the sheet with no defect was searched for a pair of holes or of electrons that traps itself, from joined atoms and broken bonds, and in HSE06 for a single carrier, from a few distortions. A positive depth means that they are lower trapped than in the band, and a negative one that the state is metastable. No barrier to trapping was calculated, and none of this was checked against a measurement.", "states": [{"carriers": "an electron", "structure_in_HSE06": "No bond is made or broken. The largest moment is 0.49 μB, on W.", "transition": "(0/-1)", "below_the_conduction_band_eV": {"HSE06": -0.28, "screened hybrid": -0.08}}]}, "formation_energy_eV_per_formula_unit": {"HSE06": -0.39, "r²SCAN+rVV10": 0.01, "rev-vdW-DF2": 0.06}}, "formation_energy_when_neutral_eV": {"from O₂ gas": {"HSE06": -0.63, "r²SCAN+rVV10": -1.12, "rev-vdW-DF2": -1.25}}, "energy_released_as_the_free_neutral_atom_joins_the_sheet_eV": {"HSE06": 3.35, "r²SCAN+rVV10": 3.95, "rev-vdW-DF2": 4.33}, "charge_with_the_Fermi_level_at_mid_gap": {"HSE06": "0", "screened hybrid": "0"}, "charges_stable_within_the_gap": {"HSE06": [0], "screened hybrid": [0]}, "charge_transition_levels": [{"transition": "(+1/0)", "from_the_vacuum_eV": {"HSE06": -5.28, "screened hybrid": -5.23}, "above_the_valence_band_eV": {"HSE06": -0.29, "screened hybrid": -0.03}, "below_the_conduction_band_eV": {"HSE06": 1.81, "screened hybrid": 1.93}}, {"transition": "(0/-1)", "from_the_vacuum_eV": {"HSE06": -3.28, "screened hybrid": -3.29}, "above_the_valence_band_eV": {"HSE06": 1.71, "screened hybrid": 1.92}, "below_the_conduction_band_eV": {"HSE06": -0.19, "screened hybrid": -0.01}, "notes_on_the_results": {"caution": ["In HSE06 and the screened hybrid the perfect sheet's own level for trapped electrons is deeper than this one or within 0.2 eV of it, so in this step the defect holds them little better, if at all."]}}], "agreement_of_the_methods": "HSE06, r²SCAN+rVV10 and rev-vdW-DF2 agree on the sign of the formation energy from the elements, and span 0.62 eV, or 50% of the largest. HSE06 and screened hybrid agree on its charge at mid-gap. From the vacuum, the 2 functionals' (+1/0) levels span 0.05 eV, or 3% of HSE06's gap. From the vacuum, the 2 functionals' (0/-1) levels span 0.01 eV, or 1% of HSE06's gap.", "states": [{"charge": 1, "method": "HSE06", "net_spin_μB": 1, "structure": "One O lies in the sheet's middle plane, in a hollow, with 3 W at 2.05 (×2) and 2.12 Å.", "largest_moments_μB": ["W 0.21", "W 0.08", "W 0.08", "W 0.08", "W 0.07", "Te 0.05", "Te 0.05"], "Bader_charges_e": ["O -1.26"], "one_electron_levels_in_the_gap_eV": {"HSE06": ["0.21: down, empty, 59% on W, 38% on Te"]}, "charge_correction_eV": 0.64, "nearest_atoms": ["O 0.00 0.00 0.00", "W 1.76 -1.06 0.00", "W -0.03 2.06 0.00", "W -1.83 -1.06 0.00", "Te 1.76 1.01 1.92", "Te 1.76 1.01 -1.92", "Te -0.05 -2.16 1.83", "Te -0.05 -2.16 -1.83", "Te -1.90 1.04 1.83", "Te -1.90 1.04 -1.83", "W 3.37 1.94 0.00", "W -0.06 -4.16 0.00", "W -3.63 2.03 0.00"]}, {"charge": 0, "method": "HSE06", "net_spin_μB": 0, "structure": "One O lies in the sheet's middle plane, in a hollow, with 3 W at 2.07 Å.", "Bader_charges_e": ["O -1.26"], "one_electron_levels_in_the_gap_eV": {"HSE06": [], "r²SCAN+rVV10 with spin–orbit coupling": []}, "nearest_atoms": ["O 0.00 0.00 0.00", "W 0.00 2.07 0.00", "W -1.80 -1.04 0.00", "W 1.80 -1.04 0.00", "Te 1.85 1.07 1.83", "Te 1.85 1.07 -1.83", "Te 0.00 -2.13 1.83", "Te 0.00 -2.13 -1.83", "Te -1.85 1.07 1.83", "Te -1.85 1.07 -1.83", "W 3.57 2.06 0.00", "W 0.00 -4.13 0.00", "W -3.57 2.06 0.00"]}, {"charge": -1, "method": "HSE06", "net_spin_μB": 1, "structure": "One O lies in the sheet's middle plane, in a hollow, with 3 W at 2.03, 2.05 and 2.08 Å.", "largest_moments_μB": ["W 0.68", "W 0.38", "W -0.18", "W 0.10", "W -0.06"], "Bader_charges_e": ["O -1.26"], "one_electron_levels_in_the_gap_eV": {"HSE06": ["0.85: up, filled, 72% on W, 28% on Te", "0.24: down, filled, 65% on W, 34% on Te"]}, "charge_correction_eV": 0.67, "nearest_atoms": ["O 0.00 0.00 0.00", "W -1.83 -0.90 0.00", "W -0.02 2.05 0.00", "W 1.78 -1.08 0.00", "Te 1.82 1.01 1.84", "Te 1.82 1.01 -1.85", "Te -0.07 -2.24 1.75", "Te -0.07 -2.24 -1.75", "Te -1.85 1.08 1.91", "Te -1.85 1.08 -1.91", "W 3.54 2.00 0.00", "W -3.55 1.99 0.00"]}], "lowest_neutral_shapes_of_the_search": [{"method": "r²SCAN+rVV10, roughly, in the small cell", "above_the_lowest_eV": 0.0, "net_spin_μB": 0, "structure": "One O lies in the sheet's middle plane, in a hollow, with 3 W at 2.07 Å."}, {"method": "r²SCAN+rVV10, roughly, in the small cell", "above_the_lowest_eV": 1.68, "net_spin_μB": 0, "structure": "One O lies 0.92 Å from the sheet's middle plane, in a hollow, with 1 Te at 1.99 Å and 2 W at 2.06 and 2.10 Å. Of the host's atoms, these have drawn together: Te–Te from 3.54 to 3.12 Å. Of the host's atoms, these have drawn apart: Te–W from 2.72 to 3.46 Å."}, {"method": "r²SCAN+rVV10, roughly, in the small cell", "above_the_lowest_eV": 1.75, "net_spin_μB": 0, "structure": "One O lies 1.21 Å from the sheet's middle plane, in a hollow, with 1 Te at 1.99 Å and 2 W at 2.10 Å. Of the host's atoms, these have drawn apart: Te–W from 2.72 to 3.48 Å (×2)."}], "run_times": ["r²SCAN+rVV10 single point in our DFT code (36 atoms): 15 s on 4 vCPUs (AMD EPYC).", "r²SCAN+rVV10 rough relaxations of the search, up to eight in turn, in our DFT code, 18 runs (37 atoms): 88 to 1,334 s each on 4 vCPUs (AMD EPYC 9755).", "relaxations with a learned potential, and not DFT (37 atoms): 3 s on one shared H100.", "r²SCAN+rVV10 single point in our DFT code, 6 runs (108 to 109 atoms): 69 to 287 s each on 16 vCPUs (AMD EPYC, AMD EPYC 9755).", "r²SCAN+rVV10 relaxation in our DFT code, 16 runs (109 atoms): 196 to 1,354 s each on 16 vCPUs (AMD EPYC 9755).", "HSE06 single point in our DFT code (108 atoms): 20 s on one H200.", "HSE06 relaxation in our DFT code, 14 runs (109 atoms): 16 to 77 s each on one H100.", "HSE06 search for a lower electronic state in our DFT code, 5 runs (109 atoms): 73 to 140 s each on one H100.", "r²SCAN+rVV10 search for a lower electronic state in our DFT code, 4 runs (109 atoms): 795 to 2,103 s each on 16 vCPUs (AMD EPYC 9755).", "screened hybrid single point in our DFT code (108 atoms): 39 s on one H200.", "screened hybrid single point with a search for a lower electronic state in our DFT code, 5 runs (109 atoms): 76 to 200 s each on one H100.", "rev-vdW-DF2 single point in our DFT code (108 atoms): 44 s on 16 vCPUs (AMD EPYC).", "rev-vdW-DF2 relaxation with a search for a lower electronic state in our DFT code, 5 runs (109 atoms): 181 to 786 s each on 16 vCPUs (AMD EPYC 9755).", "r²SCAN+rVV10 spin–orbit single point in our DFT code (108 atoms): 17 s on one H200.", "r²SCAN+rVV10 spin–orbit single point with a search for a lower electronic state in our DFT code, 4 runs (109 atoms): 29 to 67 s each on one H100.", "r²SCAN+rVV10 search for a lower electronic state in our DFT code, in which at least one calculation stopped for want of memory (109 atoms): 549 s on 16 vCPUs (AMD EPYC 9755).", "r²SCAN+rVV10 search for a lower electronic state in our DFT code (109 atoms): 29 s on one H100."]}